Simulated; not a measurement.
{"formula": "RbKCd3O4", "space_group": "Cm", "property": "band gap", "method": {"name": "HSE06, without phonons or spin–orbit coupling, but for the values that name the coupling", "program": "dft", "known_error": "In our tests on 31 oxides and halides of Zn, Cd, Ga, In, Ge, Sn or Sb, HSE06's gap was nearly always narrower than the measured one, by 0.55 eV on average."}, "structure": {"cell": {"a": 12.614, "b": 3.731, "c": 9.218, "beta": 129.33}, "sites": [["Rb", "2a", 0, 0, 0], ["K", "2a", 0.353, 0, 0.5212], ["Cd", "2a", 0.1677, 0, 0.795], ["Cd", "2a", 0.5865, 0, 0.3858], ["Cd", "2a", 0.7886, 0, 0.1493], ["O", "2a", 0.1455, 0, 0.5449], ["O", "2a", 0.3699, 0, 0.1146], ["O", "2a", 0.6013, 0, 0.8419], ["O", "2a", 0.7022, 0, 0.2839]], "relaxed_in": "r²SCAN", "starting_structure": "a calculated one, made by putting other elements into a structure from the Materials Project or the Crystallography Open Database and relaxing it with the learned potential PET-OMat"}, "values": {"band_gap_eV": 1.74, "gap_type": "direct", "valence_top_at": "Γ", "conduction_bottom_at": "Γ", "least_direct_gap_eV": 1.74, "band_gap_with_spin_orbit_eV": 1.74}, "ground_state": {"method": "r²SCAN", "program": "dft", "energy_above_hull_meV_per_atom": 34, "band_gap_eV": 0.82, "magnetic_order": "none"}, "notes_on_the_results": {"notes": ["Spin–orbit coupling doesn't change the gap in r²SCAN on this structure, and so is taken not to change HSE06's."]}, "run_times": {"this_property": ["HSE06 single point with band energies (9 atoms, 108 k-points, bands at 5 k-points): 36 s on 16 vCPUs (Intel Xeon).", "r²SCAN+SOC single point with band energies (9 atoms, 108 k-points, with a search for the band edges over many further k-points): 46 s on 16 vCPUs (Intel Xeon).", "Together these used 22 vCPU-minutes.", "Of these, the runs added for a study of the band edges with spin–orbit coupling (methods run: r²SCAN+SOC) used 12 vCPU-minutes.", "A calculation may also rest on runs that weren't added for it."]}}